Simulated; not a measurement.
{"formula": "SrFeP2O7", "space_group": "P2_1/c", "property": "lattice thermal conductivity", "of": {"temperature_K": 300}, "method": {"name": "the phonons' Boltzmann equation with three-phonon, four-phonon and isotope scattering but none by spins, and wave-like tunnelling between branches, on forces from r²SCAN+U", "program": "The DFT code, phono3py 4.13 and FourPhonon 1.3, with our own scripts for the force constants", "known_error": "In our test of r²SCAN near 300 K on 44 crystals that are bonded in three dimensions, it lay typically 13% above single crystals' measured values and 50% above polycrystals', and one in ten was off by a factor of 2. None of those was a metal or a magnet, or held hydrogen."}, "notes": ["The conductivity is a mean over directions, for the perfect lattice as it is at 0 K, whether or not that survives to this temperature.", "The force constants were fitted to the forces in 70 randomly displaced supercells, with Born charges found by perturbation theory with PBEsol+U, on the crystal as relaxed in that, with a U of 3.5 eV on Fe.", "The forces are those of the antiferromagnetic state that was calculated, at 0 K. Heat that the spins carry is left out, and so is their scattering of phonons. That scattering would lower the lattice's part, above all where the spins are disordered. In our test at 300 K, MnF₂, MnO and MnTe, and NiO and Fe₂O₃ with a U, came out at 0.7 to 1.4 times their measured conductivities, but Cr₂O₃ at 3.4 times.", "The strongest bonds set the cubic forces' share, which says little of a loosely held atom.", "The carriers' medians are weighted by the heat that each mode carries, and that of the free path needn't be the product of the other two. These medians follow whichever modes still carry the heat, so more scattering can raise them.", "Branches are counted from the lowest at each wavevector.", "The phonons' mesh has 105 wavevectors, and a listed mode's share of the heat is that of all its equivalent wavevectors together. The modes nearest Γ also stand for the longer waves that the mesh misses, so their shares, and those of the lowest frequencies, depend on the mesh.", "Tunnelling between branches is in the conductivity, and is left out of the shares of the heat and of the medians.", "The heat capacity and the diffusivity too are the vibrations' alone.", "Wavevectors q are in the reciprocal axes of the conventional cell.", "The remaining notes are on the crystal's structure and ground state.", "In our tests on oxides, the gap in r²SCAN with a U missed measured ones by 0.5 eV on average, and was about as often too wide as too narrow.", "r²SCAN+U can choose the wrong magnetic order, or give one to a crystal that really has none."], "caution": "Some of these results are doubtful; see the notes after them.", "values": {"conductivity_W_per_m_K": 2.2, "conductivity_by_axis_W_per_m_K": {"a": 2.5, "b": 2.3, "c": 1.8}, "isotopically_pure_conductivity_W_per_m_K": 2.2, "conductivity_in_100_nm_grains_W_per_m_K": 1.8, "conductivity_by_axis_within_one_100_nm_grain_W_per_m_K": {"a": 2.0, "b": 1.9, "c": 1.5}, "frequency_below_which_heat_is_carried_in_100_nm_grains_cm-1": {"50%": 61, "90%": 165}, "percent_of_heat_by_the_lowest_three_branches_in_100_nm_grains": 56, "lattice_thermal_diffusivity_mm2_per_s": 1.0, "isochoric_heat_capacity_MJ_per_m3_K": 2.16, "heat_carriers": {"median_free_path_nm": 21, "median_speed_km_per_s": 2.8, "median_lifetime_ps": 6.6, "percent_of_heat_capacity_that_carries_half_the_heat": 0.62}, "frequency_below_which_heat_is_carried_cm-1": {"50%": 54, "90%": 143}, "percent_of_heat_by_frequency_cm-1": {"0 to 25": 3, "25 to 50": 40, "50 to 75": 29, "75 to 100": 10, "100 to 125": 5, "125 to 150": 4, "150 to 175": 2, "175 to 200": 2, "200 to 225": 1, "over 225": 4}, "percent_of_heat_by_branch": {"1": 24, "2": 24, "3": 15, "4": 7, "5": 7, "6": 2, "7 to 132": 21}, "modes_that_carry_the_most_heat": [{"branch": 3, "at": "q = (1/7, 0, −1/3)", "equivalent_wavevectors": 2, "frequency_cm-1": 54, "speed_km_per_s": 4.8, "lifetime_ps": 10, "percent_of_heat": 3.6}, {"branch": 3, "at": "q = (0, 1/5, 0)", "equivalent_wavevectors": 2, "frequency_cm-1": 46, "speed_km_per_s": 4.4, "lifetime_ps": 13, "percent_of_heat": 3.2}, {"branch": 5, "at": "q = (1/7, 1/5, 0)", "equivalent_wavevectors": 4, "frequency_cm-1": 75, "speed_km_per_s": 4.8, "lifetime_ps": 5.8, "percent_of_heat": 3.1}, {"branch": 1, "at": "q = (0, 0, 1/3)", "equivalent_wavevectors": 2, "frequency_cm-1": 25, "speed_km_per_s": 2.9, "lifetime_ps": 23, "percent_of_heat": 3.0}, {"branch": 1, "at": "q = (0, 1/5, 0)", "equivalent_wavevectors": 2, "frequency_cm-1": 23, "speed_km_per_s": 2.8, "lifetime_ps": 30, "percent_of_heat": 3.0}, {"branch": 2, "at": "q = (0, 0, 1/3)", "equivalent_wavevectors": 2, "frequency_cm-1": 29, "speed_km_per_s": 3.3, "lifetime_ps": 18, "percent_of_heat": 3.0}, {"branch": 3, "at": "q = (0, 0, 1/3)", "equivalent_wavevectors": 2, "frequency_cm-1": 45, "speed_km_per_s": 4.9, "lifetime_ps": 8.2, "percent_of_heat": 2.8}, {"branch": 2, "at": "q = (0, 1/5, 0)", "equivalent_wavevectors": 2, "frequency_cm-1": 28, "speed_km_per_s": 3.5, "lifetime_ps": 18, "percent_of_heat": 2.8}], "heat_capacity_weighted_anharmonic_linewidth_percent_of_frequency": 2.1, "cubic_forces_at_classical_thermal_displacements_percent_of_harmonic": 13, "four_phonon_percent_of_heat_carrying_phonons_scattering": 8, "tunnelling_percent_of_conductivity": 17}, "structure": {"cell": {"a": 5.378, "b": 8.264, "c": 13.79, "beta": 112.6}, "sites": [["Sr", "4e", 0.0644, 0.161, 0.2782], ["Fe", "4e", 0.4262, 0.1498, 0.6055], ["P", "4e", 0.2056, 0.6995, 0.0188], ["P", "4e", 0.4129, 0.5366, 0.6644], ["O", "4e", 0.0615, 0.1687, 0.4703], ["O", "4e", 0.1985, 0.6839, 0.9078], ["O", "4e", 0.2819, 0.6197, 0.7318], ["O", "4e", 0.2857, 0.0602, 0.7943], ["O", "4e", 0.2865, 0.6144, 0.5489], ["O", "4e", 0.3266, 0.1397, 0.151], ["O", "4e", 0.4322, 0.5976, 0.0977]], "relaxed_in": "r²SCAN+U (U = 2.5 eV on Fe)", "starting_structure": "a measured one from the Crystallography Open Database"}, "ground_state": {"method": "r²SCAN+U", "program": "dft", "energy_above_hull_meV_per_atom": 0, "magnetic_order": "antiferromagnetic"}, "notes_on_the_results": {"notes": ["The conductivity would be 8% higher without four-phonon scattering, and unchanged in the relaxation-time approximation.", "Our own correction for the longest sound waves, which phono3py's mesh samples poorly, gives 17% of the conductivity.", "The grains' walls are taken to scatter every phonon. The conductivity in grains includes 0.38 W/(m K) of tunnelling, which was calculated again with the walls' scattering added to the modes' widths. The values by axis within one grain include tunnelling.", "Tunnelling isn't calculated again for the mean values without four-phonon scattering and with one isotope of each element, but is held at 0.37 W/(m K).", "By the fitted force constants, the lowest optical mode at Γ is 57 cm⁻¹, moving the atoms mostly along b, with 56% of its kinetic energy on Sr, 22% on O, 12% on P and 11% on Fe; and the lowest mode of the waves that double the cell, at q = (0, 0, 1/2), is 37 cm⁻¹, moving the atoms mostly along b, with 34% of its kinetic energy on Sr, 32% on O, 18% on P and 16% on Fe. Under 40 cm⁻¹ the fit can be off by tens of cm⁻¹, and can hide a weak instability. A mode can be low because its atoms are heavy, so these shares needn't show which atom is held most loosely.", "A separate calculation of its harmonic spectrum, by frozen waves, found no imaginary mode at its own wavevectors."]}, "run_times": {"this_property": ["Drawing of randomly displaced supercells: 6 s on 4 vCPUs (Intel Xeon).", "r²SCAN+U single point, 74 runs (spin-polarised): from 37 s (132 atoms, 2 k-points) to 5.9 min (220 atoms, 6 k-points) on 16 vCPUs (AMD EPYC), summing to 2.1 h.", "PBEsol+U single point, 3 runs (44 atoms, spin-polarised): from 30 s (24 k-points) to 65 s (72 k-points) on 16 vCPUs (AMD EPYC), summing to 2.2 min.", "PBEsol+U search for the lowest filling of the orbitals (44 atoms, 6 k-points, spin-polarised, light settings): 1.9 min on 4 vCPUs (AMD EPYC).", "PBEsol+U relaxation (44 atoms, 24 k-points, spin-polarised, 6 steps): 63 s on 16 vCPUs (AMD EPYC).", "PBEsol+U single point with band energies, 2 runs (44 atoms, 72 k-points, spin-polarised): 2.0 min (bands at 39 k-points) and 2.4 min (bands at 52 k-points) on 16 vCPUs (AMD EPYC).", "PBEsol+U DFPT permittivity and Born charges with their ground state (44 atoms, 24 k-points, further k-points of its own for the field's response, spin-polarised): 6.7 min on 16 vCPUs (AMD EPYC).", "phono3py and FourPhonon, phonon Boltzmann transport with three-phonon scattering and randomly sampled four-phonon processes, after a fit of force constants to given forces (44 atoms, 105 three-phonon q-points): 24 min on 16 vCPUs (AMD EPYC).", "Together these used 44 vCPU-hours."]}}